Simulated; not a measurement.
{"formula": "TbNiSb", "space_group": "F-43m", "property": "band gap under pressure", "method": {"name": "r²SCAN, from cells of slightly less and more volume with the shape and atoms relaxed, at 0 K", "program": "our DFT code", "known_error": "In our tests of r²SCAN on nine mostly stiff crystals without moments, the gap's dE/d ln V was on average 1.0 eV from the measured one and its dE/dP 7 meV per GPa, though a soft crystal's error per GPa can be many times that; none of those tests used our PAW files with 4f in the core."}, "notes": ["With 4f held in the core, the band edges are those of the other electrons, and the real crystal may have a 4f level between them.", "The slopes leave out spin–orbit coupling, which can change them.", "The remaining notes are on the crystal's structure and ground state.", "Tb is calculated as trivalent, with its 4f electrons held in the core, so their moment and levels are left out. Its PAW file is pslibrary's, regenerated with an added f projector that was set by agreement with VASP.", "The ground state's values with spin–orbit coupling are our DFT code's without it, plus the changes that VASP finds in r²SCAN, since our DFT code can't add it with our PAW files that hold 4f electrons in the core."], "caution": "Some of these results are doubtful; see the notes after them.", "values": {"gap_slope_with_pressure_meV_per_GPa": 6.4, "gap_slope_with_log_volume_eV": -0.63, "least_direct_gap_slope_with_log_volume_eV": -1.73, "hydrostatic_bulk_modulus_GPa": 99.4}, "structure": {"cell": {"a": 6.333}, "sites": [["Tb", "4a", 0, 0, 0], ["Ni", "4c", 0.25, 0.25, 0.25], ["Sb", "4b", 0.5, 0.5, 0.5]], "relaxed_in": "r²SCAN", "starting_structure": "a measured one from the Crystallography Open Database"}, "ground_state": {"method": "r²SCAN", "program": "our DFT code", "energy_above_hull_meV_per_atom": 0, "band_gap_eV": 0.43, "band_gap_with_spin_orbit_eV": 0.42, "magnetic_order_without_4f_moments": "none"}, "notes_on_the_results": {"notes": ["With 2% less and more volume (steps of 0.02 in ln V), and the shape and atoms relaxed, the pressure changes by +2.08 and −1.90 GPa, which is a bulk modulus of 99.4 GPa.", "The r²SCAN gap changes by +13 meV when squeezed and by −12 meV when stretched, so dE/d ln V is −0.63 eV and dE/dP is 6.4 meV per GPa.", "The least direct gap changes by +35 meV when squeezed and by −34 meV when stretched, so its dE/d ln V is −1.73 eV and its dE/dP is 17.4 meV per GPa.", "A slope of under 1 eV in the volume is within the method's error, so even its sign is unsure.", "The remaining notes are on the crystal's structure and ground state.", "Learned potentials relaxed some other structures of this formula and put them higher, and DFT didn't calculate them, so one may still be lower.", "Without spin–orbit coupling, a narrow gap in r²SCAN of a compound of Sb, Te, Hg or Tl can be too wide as well as too narrow."]}, "run_times": {"this_property": ["Our DFT code, r²SCAN relaxation in a fixed cell, 3 runs (3 atoms, 9×9×9 k-mesh, 1 step): 9 s each on 4 vCPUs (AMD EPYC), summing to 27 s.", "Our DFT code, r²SCAN single point with band energies, 3 runs (3 atoms, 7×7×7 k-mesh, bands at 34 k-points): 5 to 6 s each on 4 vCPUs (AMD EPYC), summing to 17 s.", "Together these used 2.9 vCPU-minutes."]}}